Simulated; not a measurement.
{"formula": "Cs6Br2Cl3F", "space_group": "C2/m", "property": "orbital make-up of the electronic states", "method": {"name": "r²SCAN+rVV10, with Löwdin's projections of the states", "program": "our DFT code", "known_error": "In our tests on 61 crystals, our DFT code and VASP agreed within 0.05 eV on a centre and 1 point on a share nine times in ten, but another choice of orbitals often changes a share by 10 to 60% of itself, and typically moves a centre by 0.1 eV, or by 0.3 for an early metal's d and 0.7 for a metal's p."}, "notes": ["Our DFT code projects the states on free atoms' orbitals, made orthogonal by Löwdin's method, and our own script averages over energy, so counts and shares are approximate.", "A shell's centre is the mean energy of the middle 80% of its filled states, over all its element's atoms, and its marks are the means around their 10% and 90% points. Its count includes its share of the bonds, so a formally empty shell has one too.", "What a shell has below the lowest energy that is counted, as in the 2s bands of N, O and F, is left out, so its count can be short.", "Energies are from the valence-band top, and states are counted down to −12 eV, or −17 for Cs 5p. A shell may have gaps between its marks, so its centre is a mean and needn't be a level. Weight in a distant band can pull a mark far out, and the centre too.", "The shares of the highest filled and the lowest empty state are means over any states that are degenerate with them. Those within 0.3 eV can differ, since a flatter band nearby can outweigh that state.", "The empty d shell of Cs isn't projected on, so the other atoms' shares take in part of that weight.", "These states are calculated without spin–orbit coupling, which would split Br 4p and Cs 5p.", "The remaining notes are on the crystal's structure and ground state.", "The gap of a halide in r²SCAN+rVV10 is typically 25 to 35% too narrow, by our tests."], "caution": "Some of these results are doubtful; see the notes after them.", "values": {"filled_shells": {"Cs 5p": {"electrons_per_atom": 6.0, "centre_eV": -6.13, "lower_mark_eV": -6.5, "upper_mark_eV": -5.9}, "Br 4p": {"electrons_per_atom": 5.8, "centre_eV": -0.2, "lower_mark_eV": -0.7, "upper_mark_eV": -0.1}, "Cl 3p": {"electrons_per_atom": 5.8, "centre_eV": -0.52, "lower_mark_eV": -0.8, "upper_mark_eV": -0.2}, "F 2p": {"electrons_per_atom": 5.8, "centre_eV": -0.79, "lower_mark_eV": -0.9, "upper_mark_eV": -0.6}}, "shares_within_0.3_eV_of_the_valence_band_top_percent": {"Br 4p": 75, "Cl 3p": 20, "the rest": 5}, "shares_within_0.3_eV_of_the_conduction_band_bottom_percent": {"Cl 3p": 1, "Br 4p": 1, "the rest": 99}, "shares_of_the_highest_filled_state_percent": {"Br 4p": 81, "Cl 3p": 16, "the rest": 3}, "shares_of_the_lowest_empty_state_percent": {"the rest": 100}}, "structure": {"cell": {"a": 21.094, "b": 4.855, "c": 9.777, "beta": 103.21}, "sites": [["Cs", "4i", 0.1517, 0, 0.5686], ["Cs", "4i", 0.1649, 0, 0.0964], ["Cs", "4i", 0.494, 0, 0.7198], ["Br", "4i", 0.3369, 0, 0.1671], ["Cl", "2a", 0, 0, 0], ["Cl", "4i", 0.3265, 0, 0.6567], ["F", "2c", 0, 0, 0.5]], "relaxed_in": "r²SCAN+rVV10", "starting_structure": "a calculated one from the Alexandria database"}, "ground_state": {"method": "r²SCAN+rVV10", "program": "our DFT code", "energy_above_hull_meV_per_atom": 73, "magnetic_order": "none"}, "notes_on_the_results": {"notes": ["The highest energy at which Cs 5p holds most of the states is −5.79 eV, and the next band begins 4.85 eV above that.", "The rest of the states lies in shells that aren't named, such as most elements' outer s, or in no orbital, as between the atoms. At the conduction-band bottom it is so large that the named shells are a poor description. Most metals' empty p shells aren't projected on, so their neighbours' counts and shares take in part of that weight."]}, "run_times": {"this_property": ["Our DFT code, r²SCAN+rVV10 single point with density of states (12 atoms, 108 k-points, 864-point k-mesh for the density of states): 84 s on 16 vCPUs (Intel Xeon)."]}}